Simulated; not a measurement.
{"film": "amorphous In–Ga oxide (In:Ga = 1:5)", "defect": "an oxygen vacancy", "method": "Plane-wave PAW DFT in VASP 6.6.1, with the potentials In_d, Ga_d_GW, Zn, O and H, at 450 eV, in a periodic amorphous cell of about 72 metal atoms, made self-consistent at the one k-point (¼, ¼, ¼). Each run begins with a rough one in PBEsol, which in a charged cell gives a BRMIX warning, as it starts from neutral atoms. Every run is a single point at a structure that r²SCAN relaxed in our DFT code, in a cell that a learned potential had quenched. A defect's structure is a minimum from a search about one site. It needn't be the lowest there, nor its charge the stable one. The cell has one defect for about 100 O, and a uniform background cancels any charge. Its O are matched to the perfect film's by the least movement, which also names any vacant site, and a distance from the defect is from the nearest of that site and its H. r²SCAN and LAK are meta-GGAs, and HSE06 is a screened hybrid. A quadrupole coupling, as NMR sees it, is C_Q = eQV_zz/h, where V_zz is the largest principal value in size of the electric field gradient at the nucleus, with the atoms at rest and no spin. η is that tensor's asymmetry, from 0 to 1, and near 1 the sign of C_Q means little. Q is 2.85783 for ²H, −25.58 for ¹⁷O, 772 for ¹¹⁵In, 107 for ⁷¹Ga and 122 for ⁶⁷Zn, in mb (Pyykkö, Mol. Phys. 116, 1328, 2018), the last good to 8%. The cores are frozen, so their polarisation is left out. The atoms described are any H, any hydroxyl's O, the nearest metal to any H on metal and, where electrons are trapped, the nearby metal or pair of metals whose spheres gain most s electrons in r²SCAN. Beside an H, those must also match the metals that hold the electrons in our DFT code. If that leaves no O or no metal, the most changed one is added, which is that within 4 Å whose 1s level the defect moves most, up or down. In, Ga and Zn count as bonded to O within 2.65, 2.35 and 2.5 Å, and to H within 2.45, 2.2 and 2.25, and H to O within 1.3.", "film's_making": "The film is modelled by 8 cubic, periodic and stoichiometric cells of 180 atoms, with no surface and no hydrogen of their own. A learned potential cooled each from a melt, at 10 K/ps from 1,900 to 700 K, at no pressure. r²SCAN relaxed the cells to zero pressure, though a cube keeps a shear stress of about 1 GPa, and aged them: it put a vacancy (neutral, and +2) or a proton at each O, or a hydride beside each metal atom, relaxed, undid that and relaxed again, and kept any form that was over 0.04 eV lower with no O–O or metal–metal bond. A wider search can still find lower ones. A sputtered or ALD film isn't made so, and its structure may differ.", "known_errors": "Against PySCF's r²SCAN with all electrons in 11 small molecules, the gradients at In, Ga and Zn were on average 10 to 12% too small with the usual potentials, and 2 to 4% with semicore ones, which free the next s and p shells. With either they were about 4% too small at O, and 3% too large at H. In four cells of amorphous InGaZnO₄, semicore potentials raised In's by 10%, Ga's by 9% and Zn's by 4%. No value here is corrected for that. In five defects' cells with the usual potentials, a cutoff of 600 eV or four k-points moved an element's in r²SCAN by under 1% on average. No larger cell was tried, and no second code has repeated a film.", "lab_check": "Against seven measured couplings of Zn, Ga and O in crystalline oxides and hydroxides, r²SCAN's median miss was 20%, which misses our bar of 15%, LAK's 20% and HSE06's 18%. r²SCAN's were 20 to 26% too small at three Ga, 43% at the one Zn, and up to 17% too large at three O. With semicore potentials, which we tried afterwards, its median miss was 18%. We found none at In or H, or in a film.", "series": "Quadrupole couplings: oxygen vacancies in amorphous In–Ga oxide (In:Ga = 1:5)", "cell": {"name": "cell 1, site 151", "atoms_with_no_defect": "In12 Ga60 O108", "side_Å": 12.97, "film's_density_g/cm³": 5.5}, "charge": "+2", "metals_about_the_vacant_site_in_the_perfect_film": "Ga3", "atoms_within_4_Å_of_the_defect_or_described_below,_by_their_numbers_in_this_cell,_xyz_in_Å": "the vacant site: 0.00 0.00 0.00; O 176: -0.06 0.86 1.33; Ga 71: -0.87 -1.20 1.31; Ga 55: 1.10 1.75 0.17; O 168: 0.79 -1.86 0.72; Ga 58: -1.90 -0.30 -1.59; O 79: -1.97 -1.65 -0.20; O 154: -0.41 -1.40 -2.28; O 76: -2.53 1.05 -0.36; O 170: 0.03 2.57 -1.22; O 165: 2.59 1.26 -0.71; In 3: 1.22 -2.50 -1.19; O 98: -2.05 -0.29 2.49; Ga 56: -1.80 2.66 -0.87; Ga 46: -1.19 1.35 2.80; O 118: -1.37 1.15 -2.86; O 92: 2.21 -1.37 -2.57; Ga 57: 2.39 -2.52 1.47; Ga 51: 0.13 2.27 -3.08; O 85: -0.95 -2.75 2.55; Ga 49: 0.77 -0.73 -3.73; O 133: 1.61 3.40 0.95", "nuclei": [{"nucleus": "¹⁷O of atom 133", "is": "the most changed O within 4 Å", "neighbours_(and_how_many_O_each_metal_has)": "Ga at 1.90 Å (4 O), Ga at 1.93 Å (4 O), Ga at 1.98 Å (4 O)", "from_the_defect_Å": 3.88, "in_the_perfect_film": "Ga at 1.86 Å (4 O), Ga at 2.03 Å (5 O), Ga at 2.13 Å (5 O), Ga at 2.17 Å (5 O)", "moved_from_there_Å": 0.39, "in_the_perfect_film_in_r²SCAN": {"C_Q_MHz": -2.93, "η": 0.85}, "C_Q_MHz": {"r²SCAN": 2.9, "LAK": 2.82, "HSE06": 2.96}, "η": {"r²SCAN": 0.65, "LAK": 0.68, "HSE06": 0.63}}, {"nucleus": "⁷¹Ga of atom 58", "is": "the most changed metal within 4 Å", "neighbours": "O at 1.94, 1.94, 1.98, 1.98 and 2.00 Å; nearest metal Ga at 2.91 Å", "from_the_defect_Å": 2.5, "in_the_perfect_film": "O at 1.90, 1.95, 1.98, 1.98 and 1.98 Å; nearest metal Ga at 2.79 Å", "moved_from_there_Å": 0.61, "in_the_perfect_film_in_r²SCAN": {"C_Q_MHz": 13.6, "η": 0.12}, "C_Q_MHz": {"r²SCAN": 23.6, "LAK": 23.7, "HSE06": 24.5}, "η": {"r²SCAN": 0.04, "LAK": 0.04, "HSE06": 0.05}}], "other_atoms_within_4_Å": {"columns": "the atom (and its neighbours), its distance from the defect in Å, C_Q in MHz in the perfect film in r²SCAN, the same here in r²SCAN, LAK and HSE06, and η here in r²SCAN", "rows": ["O 176 (Ga3) 1.59 5.86 6.32 5.95 6.51 0.59", "Ga 71 (5 O) 1.98 14.9 -24.1 -24.3 -24.9 0.35", "Ga 55 (4 O, was 5 O) 2.07 -24.7 -22.5 -22.7 -23.7 0.55", "O 168 (InGa2) 2.14 5.57 5.76 5.33 6.02 0.57", "O 79 (Ga3) 2.58 6.15 7.07 6.74 7.22 0.41", "O 154 (InGa3) 2.71 -0.82 -1.57 -1.45 -1.67 0.43", "O 76 (Ga3) 2.77 6.25 5.88 5.61 6.02 0.38", "O 170 (Ga3) 2.85 5.64 5.71 5.40 5.86 0.18", "O 165 (InGa2) 2.97 5.43 5.30 4.89 5.52 0.94", "In 3 (5 O) 3.03 -292 189 189 199 0.93", "O 98 (Ga3) 3.24 7.23 6.20 5.85 6.38 0.26", "Ga 56 (4 O) 3.33 13.1 17.0 17.1 17.4 0.60", "Ga 46 (4 O) 3.33 10.0 -18.1 -18.0 -18.9 0.96", "O 118 (Ga3) 3.37 4.93 4.63 4.42 4.76 0.69", "O 92 (In2Ga2) 3.66 1.95 1.90 1.71 2.02 0.66", "Ga 57 (4 O) 3.77 -19.3 -21.5 -21.4 -22.6 0.59", "Ga 51 (4 O) 3.83 20.5 17.7 17.7 18.4 0.09", "O 85 (Ga3) 3.87 6.42 6.59 6.19 6.81 0.24", "Ga 49 (5 O) 3.88 -15.6 -14.7 -14.8 -15.2 0.71"]}, "run_times": ["r²SCAN ground state, with core levels and field gradients, in VASP, 2 runs (179 to 180 atoms): 567 to 590 s each on 16 vCPUs (Intel Xeon).", "LAK ground state, with core levels and field gradients, in VASP (179 atoms): 967 s on 16 vCPUs (AMD EPYC).", "HSE06 ground state, with core levels and field gradients, in VASP (179 atoms): 3,697 s on 16 vCPUs (AMD EPYC)."]}